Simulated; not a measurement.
{"formula": "BaCaAlF7", "space_group": "P2/c", "property": "effective masses", "method": {"name": "r²SCAN without spin–orbit coupling or phonons, as the bare bands' conductivity masses, averaged over each edge's carriers at 300 K", "program": "The DFT code and BoltzTraP2 26.3.1", "known_error": "We have no test on bands as narrow as its holes', whose masses depend strongly on the functional, and whose real carriers often hop as small polarons, while in our tests the electrons' masses of 12 semiconductors were 8% off HSE06's."}, "notes": ["A carrier's mass is the harmonic mean over directions.", "The distance to the next band is the least at one k-point, among the states within 0.1 eV of the edge.", "A density-of-states mass gives the effective density of states at 300 K, and can lie under the conductivity mass where a band isn't parabolic.", "Values are capped at 50 mₑ. A heavier mass is only rough, and the interpolation's noise can make it far too light.", "The remaining notes are on the crystal's structure and ground state.", "The gap of a halide in r²SCAN is typically 25 to 35% too narrow, by our tests."], "structure": {"cell": {"a": 5.349, "b": 5.366, "c": 19.323, "beta": 103.73}, "sites": [["Ba", "4g", 0.1822, 0.2389, 0.4325], ["Ca", "2e", 0, 0.6784, 0.25], ["Ca", "2f", 0.5, 0.2051, 0.25], ["Al", "4g", 0.3183, 0.226, 0.6195], ["F", "4g", 0.0041, 0.282, 0.5606], ["F", "4g", 0.1581, 0.0304, 0.6756], ["F", "4g", 0.224, 0.3612, 0.3079], ["F", "4g", 0.2619, 0.4848, 0.674], ["F", "4g", 0.3398, 0.0464, 0.0658], ["F", "4g", 0.3838, 0.8604, 0.3188], ["F", "4g", 0.4639, 0.4076, 0.5641]], "relaxed_in": "r²SCAN", "starting_structure": "a measured one from the Crystallography Open Database"}, "values": {"electron_mass_mₑ": 0.55, "electron_masses_by_direction_mₑ": {"at 5° from c": 0.58, "across that direction": 0.53}, "electron_density_of_states_mass_mₑ": 0.54, "effective_density_of_conduction_states_at_300_K_per_cm3": 9.9e+18, "conduction_bottom_at": "Γ", "distance_to_the_next_conduction_band_eV": 0.23, "hole_mass_mₑ": "over 50", "hole_masses_by_direction_mₑ": {"along a": 24, "along b": "over 50", "normal to the ab plane": "over 50"}, "hole_density_of_states_mass_mₑ": 17, "effective_density_of_valence_states_at_300_K_per_cm3": 1.8e+21, "valence_top_at": "Γ", "distance_to_the_next_valence_band_eV": 0.0}, "ground_state": {"method": "r²SCAN", "program": "dft", "energy_above_hull_meV_per_atom": 0, "magnetic_order": "none"}, "notes_on_the_results": {"notes": ["Holes, whose edge lies at Γ: 23.9 mₑ along a, 96 along b and 1100 normal to the ab plane, with a harmonic mean of 57. Their density-of-states mass, with all bands and valleys, is 17.1 mₑ. At the edge's own wavevector, the next band lies 0.01 eV lower. Among the states within 0.1 eV of the edge, that vertical distance falls to zero."]}, "run_times": {"this_property": ["r²SCAN single point with band energies, 6 runs (40 atoms, 18 k-points): from 21 s (bands at 38 k-points) to 1.8 min (bands at 320 k-points) on 16 vCPUs (AMD EPYC), summing to 5.5 min.", "BoltzTraP2, band interpolation and Boltzmann transport (40 atoms, 13 bands, 358 irreducible k-points): 18 s on 4 vCPUs (AMD EPYC).", "Together these used 89 vCPU-minutes."]}}